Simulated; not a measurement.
{"formula": "BaB2Se6", "space_group": "Cmce", "property": "point defect", "of": {"defect": "interstitial H"}, "method": {"name": "r²SCAN supercell at one k-point, searched from several starting structures in PBEsol, corrected for its size, and set against HSE06's band edges", "program": "VASP 6.6.1, with our DFT code for the band edges and the permittivity, and pydefect 0.10.1 for the correction", "known_error": "Hydrogen's levels were 0.07 eV from measured ones on average in eight semiconductors; formation energies were 0.5 eV off for Schottky and Frenkel pairs, nearly all in halides, and a like calculation of neutral oxygen vacancies was 0.8 eV off."}, "notes": ["Only its likeliest places were calculated, so a lower one may have been missed. Only the nearest neighbours are listed, so longer bonds may be left out. HSE06 often makes so wide a gap too narrow, by a few tenths of an eV or, in the widest, by over 2 eV, so levels may lie further from one edge or both than is given, and one just inside the true gap may be missed. The edges' error also passes into the formation energies of charged states, and of those with a shallow or localised carrier.", "The remaining notes are on the crystal's structure and ground state.", "The gap in r²SCAN is typically 20 to 30% too narrow, by our tests."], "caution": "Some of these results are doubtful; see the notes after them.", "values": {"host_band_gap_eV": 2.71, "stable_charges": [1, -1], "transition_levels": [{"charges": "+1/-1", "above_valence_band_eV": 0.8, "below_conduction_band_eV": 1.92}], "formation_energy_with_fermi_level_at_valence_band_top_eV": {"+1": 0.67, "-1": 2.26}, "formation_energy_with_fermi_level_in_mid_gap_eV": 0.9, "growth_for_these_energies": {"favours_the_defect": "most", "chemical_potentials_from_elements_at_0_K_eV": {"H": -0.71}, "in_equilibrium_with": ["H₂ gas at 1000 K and 1 bar"]}}, "structure": {"cell": {"a": 11.398, "b": 7.715, "c": 10.515}, "sites": [["Ba", "4a", 0, 0, 0], ["B", "8d", 0.3867, 0, 0], ["Se", "8f", 0, 0.0993, 0.3634], ["Se", "16g", 0.208, 0.1853, 0.5921]], "relaxed_in": "r²SCAN", "starting_structure": "a measured one from the Crystallography Open Database"}, "ground_state": {"method": "r²SCAN", "program": "our DFT code", "energy_above_hull_meV_per_atom": 4, "magnetic_order": "none"}, "notes_on_the_results": {"notes": ["Charges from +1 to −1 were calculated, in a supercell of 54 atoms whose images lie 10.5 Å apart. There, at one mean-value k-point, away from Γ, VASP relaxed twelve defect structures with PBEsol, and then, with r²SCAN, the best at each charge that the defect held. A relaxation stops, often at its first step in the second functional, once it is predicted to gain under 4 meV more in the first or 8 meV in the second, and that gain is counted. One that runs out of steps may have up to 50 meV left. The size correction (after Kumagai and Oba) uses a static permittivity taken as 10.9 to 18.0 by axis. In our DFT code's perturbation theory with r²SCAN a polar vibration is too near zero in frequency to fix the permittivity, and that vibration is taken as real and very soft.", "Aligned by the mean electrostatic potential, HSE06's valence-band top lies 0.33 eV below r²SCAN's, and its conduction-band bottom 0.34 eV above r²SCAN's, whose gap is 2.03 eV with the supercell's settings. Unless it is said below, a deep level stays put while those edges move, so its depth changes by that edge's shift.", "The level (+1/−1) takes more than one electron at once (negative U), and there the charge 0 lies 0.14 eV higher with its hole self-trapped (and its self-interaction taken out).", "At a charge of +1, it has 1 Se at 1.47 Å. At a charge of −1, it has 1 B at 1.18 Å, and one B atom has moved 1.3 Å towards it.", "The following capture's numbers are only for information, and aren't settled, since one of its two states is never stable. At a charge of 0 the defect can capture an electron from the conduction-band bottom, which frees 2.05 eV. The atoms then move, by 6.5 amu^½ Å in mass-weighted distance, and give 0.58 eV to phonons, so the emission peaks at 1.47 eV. Of that relaxation, 0.17 eV is the correction for the cell's size, mostly for the ions' polarisation beyond it. The motion and its forces are only those within the cell. By the forces that set off that motion, the phonons' mean energy is 23 meV, and so the Huang–Rhys factor is 26. That makes the band 0.27 eV wide at half its height in the cold, and 0.42 eV at 300 K. The two states' parabolas cross 0.93 eV up, which is the classical barrier to capture without light. Any error in HSE06's gap passes into these energies. This capture is at the level (0/−1), 0.66 eV above the valence-band top and 2.05 eV below the conduction-band bottom. That isn't among the levels above, since the state at a charge of 0 misses being stable by 0.14 eV where it comes nearest. In that state the hole traps itself. It is shared by two Se, which close from 3.07 to 2.82 Å and hold 30% and 26% of its orbital.", "At a charge of −1 at least one starting structure didn't settle, or rearranged the whole cell, and is left out.", "With the Fermi level at the valence-band top, the formation energy is 1.60 eV at a charge of 0. By these runs that charge is never stable.", "H₂ is taken as no richer than at 1000 K and 1 bar, and all else is at 0 K. With the Fermi level less than 0.45 eV below the conduction-band bottom its energy is below zero, so it would form until it had pushed the Fermi level back."]}, "run_times": {"this_property": ["Our DFT code, r²SCAN single point, 2 runs (18 atoms): 11 s (24 k-points) and 25 s (96 k-points) on 4 vCPUs (AMD EPYC).", "Our DFT code, HSE06 single point with band energies (18 atoms, 24 k-points, bands at 3 k-points): 4.5 min on 16 vCPUs (AMD EPYC).", "Our DFT code, r²SCAN single point with band energies (18 atoms, 63 k-points, bands at 4 k-points): 19 s on 4 vCPUs (AMD EPYC).", "Our DFT code, r²SCAN DFPT Γ-point phonons, permittivity and Born charges with their ground state (18 atoms, 32 k-points, further k-points of its own for the field's response): 1.8 min on 16 vCPUs (AMD EPYC).", "Our DFT code, r²SCAN DFPT Γ-point phonons with their ground state (18 atoms, 144 k-points): 2.5 min on 16 vCPUs (AMD EPYC).", "pydefect, finite-size charge corrections, 28 runs: 2 to 3 s each on 4 vCPUs (Intel Xeon), summing to 69 s.", "Its runs, timed or not, include those on the perfect crystal, and any on an element, but not those behind its hull of competing phases."]}}